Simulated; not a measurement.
{"formula": "YbTe2", "space_group": "P4/nmm", "property": "electric field gradients and quadrupole couplings", "method": {"name": "r²SCAN+rVV10", "program": "dft", "known_error": "In our tests on 74 crystals, none a known magnet or with a U, 83 quadrupole couplings lay typically 10% from the measured ones, but small ones can be far off, and in four salts with nearly degenerate d orbitals Fe's Mössbauer splittings were mostly 1.6 to 3 times too large."}, "notes": ["The gradients are for atoms at rest. Vzz is the tensor's principal value of largest size. A site's number counts its element's sites in the structure's order.", "Spin–orbit coupling is left out, which can move the gradients at and beside Yb and Te. In our tests it moved some heavy elements' by next to nothing, and Bi's in Bi₂Se₃ by over half.", "The gradients are those of the magnetic state, whose order, uneven filling of the orbitals or slight distortion can give a site a gradient or an asymmetry that the structure's symmetry forbids. Where it makes a site's atoms differ, the largest is given.", "The remaining notes are on the crystal's structure and ground state.", "r²SCAN binds trivalent Yb too weakly, by about 0.6 eV for each Yb atom beyond its usual error, and divalent YbCl₂ by 0.4, in our tests against measurement. It also puts Yb's filled 4f levels too high, which narrows the gap of a compound of divalent Yb or closes it."], "caution": "Some of these results are doubtful; see the notes after them.", "values": {"sites": {"Yb": {"Vzz_1e21_V_per_m2": null}, "Te1": {"Vzz_1e21_V_per_m2": -52.3, "asymmetry": 0.0, "Vzz_axis": "along c"}, "Te2": {"Vzz_1e21_V_per_m2": 2.15, "asymmetry": 0.17, "Vzz_axis": "at 44° to its shortest bond (to Yb)"}}}, "structure": {"origin_choice": 2, "cell": {"a": 4.336, "c": 9.248}, "sites": [["Yb", "2c", 0.25, 0.25, 0.2902], ["Te", "2a", 0.75, 0.25, 0], ["Te", "2c", 0.25, 0.25, 0.6323]], "relaxed_in": "r²SCAN+rVV10", "starting_structure": "a calculated one from the Materials Project"}, "ground_state": {"method": "r²SCAN+rVV10", "program": "dft", "energy_above_hull_meV_per_atom": 46, "magnetic_order": "antiferromagnetic", "kind_of_order_is_decided_in_this_method": false}, "notes_on_the_results": {"notes": ["In 10²¹ V/m², Vzz comes out as +4.26 (asymmetry 0.32) at Yb. That isn't given as a value, since the f shell may be partly filled, and this calculation can't be relied on for which of its orbitals are filled.", "At Te2, a coarser mesh of k-points changes the gradient by 13%.", "By Löwdin's projections, Te1's p orbital along the axis of Vzz holds 1.63 electrons, and the two across it 1.22 each on average; Te2's p orbital along the axis of Vzz holds 1.48 electrons, and the two across it 1.50 each on average. These counts move charge from anions to cations, so they compare only between sites with like neighbours, and to about 0.03 electron. In our tests such counts followed large changes of a gradient, but not always those of about 10%.", "The remaining notes are on the crystal's structure and ground state.", "The magnetic order is undecided, since the lowest states are too close to rank with confidence. DFT often gives a metal weak moments that the real one lacks, so this one's may not be real.", "In its magnetic order, a distortion strains the crystal by up to 0.6% and shifts atoms by up to 0.02 Å, which is averaged out in the structure that is given.", "With an open 4f shell on Yb, the crystal may really have a gap: in our tests r²SCAN left none in NaYbS₂, to which HSE06 gave 2.2 eV.", "Spin–orbit coupling takes the ground state's density of states at the Fermi level from 1.56 to 2.07 per eV per atom. So large a change may come from a sharp peak, and is then unreliable.", "Spin–orbit coupling takes the ground state's largest spin moment from 0.36 to 0.25 μB."]}, "run_times": {"this_property": ["r²SCAN+rVV10 single point with electric field gradients, 2 runs (12 atoms, spin-polarised): 1.9 min (252 k-points) and 3.4 min (550 k-points) on 16 vCPUs (AMD EPYC).", "r²SCAN+rVV10 single point (12 atoms, 256 k-points, spin-polarised): 84 s on 16 vCPUs (AMD EPYC).", "Together these used 1.8 vCPU-hours."]}}